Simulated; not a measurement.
{"formula": "BiMg2MnO6", "space_group": "R3", "property": "magnetocrystalline anisotropy and orbital moments", "method": {"name": "r²SCAN with spin–orbit coupling, in the projected form, by second variation", "program": "dft", "known_error": "On insulators with first-row d³ or high-spin d⁵ ions in our tests, it missed the measured anisotropy by up to 0.35 meV per magnetic atom. On eight of those in the DFT code, second variation missed by up to 0.13 meV, which was half of that crystal's measured value, and gave the wrong sign for one with a tiny anisotropy. r²SCAN has no unique form for spins that can tilt. On 60 random magnets with small cells, in the DFT code but with older PAW data and coarser k-meshes, the spin–orbit part in its multicollinear form, which we trust less, differed from the projected form's by a median of 21%, and had the other sign for 6. In the projected form, second variation came within 10% of self-consistent runs for 56 of the 58 of those that had both."}, "notes": ["With so heavy an element, second variation can be a third off a self-consistent result.", "The anisotropy is for 0 K, and includes the dipolar energy. We haven't tested the orbital moments against measurements.", "An element's sites are numbered as they come in the structure.", "The remaining notes are on the crystal's structure and ground state.", "In our tests on oxides, the gap in r²SCAN with a U missed measured ones by 0.5 eV on average, and was about as often too wide as too narrow.", "r²SCAN+U can choose the wrong magnetic order, or give one to a crystal that really has none."], "caution": "Some of these results are doubtful; see the notes after them.", "structure": {"cell": {"a": 5.222, "c": 14.027}, "sites": [["Bi", "3a", 0, 0, 0], ["Mg", "3a", 0, 0, 0.21], ["Mg", "3a", 0, 0, 0.7215], ["Mn", "3a", 0, 0, 0.515], ["O", "9b", -0.0018, 0.6427, 0.7835], ["O", "9b", 0.0681, 0.3748, 0.2736]], "relaxed_in": "r²SCAN+U (U = 1.7 eV on Mn)", "starting_structure": "a calculated one from the Alexandria database"}, "values": {"anisotropy_constant_MJ_per_m3": -0.068, "anisotropy_energy_meV_per_magnetic_atom": -0.047, "easy_plane_at_right_angles_to": "c", "direction_is_clear_of_the_known_error": false, "spin_magnetisation_T": 0.21, "orbital_moments_μB": {"spins along c": {"Bi": 0.004, "Mn": -0.016}, "spins along a": {"Bi": 0.004, "Mn": -0.017}}}, "ground_state": {"method": "r²SCAN+U", "program": "dft", "energy_above_hull_meV_per_atom": 110, "magnetic_order": "ferromagnetic"}, "notes_on_the_results": {"notes": ["Spin–orbit coupling is added to the collinear state by second variation. In r²SCAN the spin moments within atomic spheres are Bi −0.08, Mn 2.44, O1 −0.07, O2 −0.15 μB. This calculation leaves out the U, so its moments and gap differ from the ground state's. Without spin–orbit coupling, and on a rough k-mesh, the gap is about 0.1 eV.", "The spins come out lying in the plane at right angles to c. Along c they cost 0.047 meV per magnetic atom more, so K = −0.068 MJ/m³. K is less than semilocal functionals usually miss by in an insulator, so which direction is easier isn't settled.", "In meV per magnetic atom, the energy along a less that along c is made of −0.044 from spin–orbit coupling in second variation and −0.003 from the dipolar fields between the atoms (without a sample's shape). Half the change in each element's spin–orbit energy is Bi −0.018, Mg +0.000, Mn −0.022, O −0.012. That splits what two elements cause together equally between them, and would add up to the first part if second order were exact.", "Orbital moments are means over a site's atoms, projected on orthogonalised (Löwdin) atomic orbitals, in second variation, and positive where parallel to the atom's spin.", "The anisotropy field 2|K|/M would be 0.81 T, but no field, magnetic hardness or energy product is given as a value, since K's sign isn't settled.", "The dipolar part is summed over the spin density of the run without spin–orbit coupling. It leaves out each atom's field on itself, taking an atom to be all the points that lie nearest to it. With touching spheres as the atoms, it would be −0.002 meV per magnetic atom, in place of −0.003.", "In its projected form, r²SCAN sees the spin density only along the direction that is being tested, so a tilt of the spins away from that direction has no exchange field.", "The finest k-mesh has 2,744 points, with a smearing of 0.1 eV. The directions are compared by their free energies at that smearing. The PAW data and the cutoff, of 594 eV, are the defaults of the DFT code."]}, "run_times": {"this_property": ["r²SCAN single point (10 atoms, 7×7×7 k-mesh, spin-polarised): 32 s on 4 vCPUs (Intel Xeon).", "NumPy and SciPy, dipolar sum over the spin density: 5 s on 4 vCPUs (Intel Xeon).", "r²SCAN single point with force-theorem magnetic anisotropy, continued from the converged state (10 atoms, 7×7×7 k-mesh, 14×14×14 k-mesh for the non-self-consistent bands, spin-polarised): 5.6 min on 4 vCPUs (Intel Xeon).", "Together these used 25 vCPU-minutes."]}}